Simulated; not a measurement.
{"formula": "Sc3Cu2Ga7", "space_group": "R-3m", "property": "orbital make-up of the electronic states", "method": {"name": "r²SCAN, with Löwdin's projections of the states", "program": "our DFT code", "known_error": "In our tests on 61 crystals, our DFT code and VASP agreed within 0.05 eV on a centre and 1 point on a share nine times in ten, but another choice of orbitals often changes a share by 10 to 60% of itself, and typically moves a centre by 0.1 eV, or by 0.3 for an early metal's d and 0.7 for a metal's p."}, "notes": ["Our DFT code projects the states on free atoms' orbitals, made orthogonal by Löwdin's method, and our own script averages over energy, so counts and shares are approximate.", "A shell's centre is the mean energy of the middle 80% of its filled states, over all its element's atoms, and its marks are the means around their 10% and 90% points. Its count includes its share of the bonds, so a formally empty shell has one too.", "Energies are from the Fermi level, and states are counted down to −12 eV, or −17 for Sc 3d, Ga 4s and Ga 4p. A shell may have gaps between its marks, so its centre is a mean and needn't be a level. Weight in a distant band can pull a mark far out, and the centre too.", "Densities of states are of both spins, and are converged to about 5%, except beside narrow peaks and in dips. Those at the Fermi level are averaged over about 0.1 eV, so beside a steep edge they take in its tail.", "The rest of the states lies in shells that aren't named, such as most elements' outer s, or in no orbital, as between the atoms. Most metals' empty p shells aren't projected on, so their neighbours' counts and shares take in part of that weight.", "The d shell of Sc is wide enough to take in part of the neighbours' states, so its weight in the filled states and at the Fermi level can be too high."], "values": {"filled_shells": {"Sc 3d": {"electrons_per_atom": 1.9, "centre_eV": -1.7, "lower_mark_eV": -5.6, "upper_mark_eV": -0.2}, "Cu 3d": {"electrons_per_atom": 9.7, "centre_eV": -3.88, "lower_mark_eV": -4.8, "upper_mark_eV": -2.8}, "Ga 4s": {"electrons_per_atom": 1.0, "centre_eV": -7.23, "lower_mark_eV": -10.9, "upper_mark_eV": -2.2}, "Ga 4p": {"electrons_per_atom": 2.4, "centre_eV": -4.04, "lower_mark_eV": -9.1, "upper_mark_eV": -1.0}}, "states_at_the_fermi_level_per_eV_per_atom": 0.31, "mean_states_per_eV_per_atom_in_ranges_from_the_fermi_level": {"−1.5 to 0 eV": 0.4, "−0.3 to 0 eV": 0.39, "0 to 0.3 eV": 0.28, "0 to 1.5 eV": 0.42}, "shares_at_the_fermi_level_percent": {"Sc 3d": 60, "Ga 4p": 26, "Ga 4s": 4, "Cu 3d": 3, "the rest": 6}, "states_at_the_fermi_level_per_eV_per_atom_of_its_element": {"Sc 3d": 0.75, "Cu 3d": 0.055, "Ga 4s": 0.021, "Ga 4p": 0.14}}, "structure": {"cell": {"a": 5.254, "c": 24.443}, "sites": [["Sc", "3a", 0, 0, 0], ["Sc", "6c", 0, 0, 0.1427], ["Cu", "6c", 0, 0, 0.3362], ["Ga", "3b", 0, 0, 0.5], ["Ga", "18h", 0.162, 0.838, 0.2521]], "relaxed_in": "r²SCAN", "starting_structure": "a calculated one from the Alexandria database"}, "ground_state": {"method": "r²SCAN", "program": "our DFT code", "energy_above_hull_meV_per_atom": 69, "magnetic_order": "none"}, "notes_on_the_results": {"notes": ["Within 1.5 eV of the Fermi level the density of states, per eV and atom and averaged over about 0.1 eV, is highest (0.75) at +1.35 eV. Within 1.5 eV of the Fermi level it is lowest (0.20) at +0.65 eV."]}, "run_times": {"this_property": ["Our DFT code, r²SCAN single point with density of states (12 atoms, 8×8×8 k-mesh, 15×15×15 k-mesh for the density of states): 54 s on 16 vCPUs (Intel Xeon)."]}}